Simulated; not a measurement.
{"property": "adsorption energy", "adsorbate": "WCl5", "adsorbate_name": "tungsten pentachloride", "adsorbate_formula": "Cl5W", "surface": "bare W(110)", "series": ["Adsorption of compounds of W on bare W(110), changing the ligands", "Adsorption of the compounds MCl5 on bare W(110), changing the central atom M", "Adsorption of WCl5 on the close-packed faces of bare metals, changing the metal", "Adsorption of WCl5 on the metals, nitrides and oxides that meet in selective deposition, changing the surface"], "definition": "The energy of the slab with one adsorbate, less those of the relaxed clean slab and the free adsorbate, so that a negative one means binding. It has no zero-point, thermal or spin–orbit term.", "method": "Plane-wave PAW DFT, with a dipole correction and Gaussian smearing of 0.2 eV, extrapolated to none. r²SCAN+rVV10 relaxed the slabs at a cutoff of 570 eV with a Γ-centred 3×3 mesh. rev-vdW-DF2 and vdW-DF2 each relaxed the lowest structure and its references again, with no search of its own (so a looser form may be lower in it) and with the slab scaled to its own lattice, at 510 eV (570 for vdW-DF2). The free adsorbate is in a box, at Γ with 0.01 eV of smearing. The DFT code's cutoffs are the middle of a smooth edge, and its single points have its search for lower electronic states. Its runs with the adsorbate are spin-polarised, with a free moment.", "slab": "The slab was cut from the bulk crystal, with 4 atomic layers. The lowest 2 are held at the bulk's places. Its cell has 64 W, and one adsorbate on one side, which is 0.88 per nm².", "search": "The learned potential PET-MAD with D3 and another learned potential proposed poses from 208 starts and 48 further moves. DFT took a few steps in 17 trials, and went on to relax 9. The search was for the whole molecule, and didn't look for its reactions, whose products may lie much lower. Starts were put in contact, so a barrier may lie between the gas and a structure here.", "known_errors": "Against 16 measured energies of NH₃ and small organic molecules on Cu, Ag, Au and Pt, r²SCAN+rVV10 failed our check. It missed them by 0.22 eV on average (31% of their mean), always binding too strongly, and changes between like cases by 0.22 eV (42%). The other methods' errors in the energies were 11% in rev-vdW-DF2, 34% in vdW-DF2 and 55% in RPBE (4 cases). None of those adsorbates had Cl or W. Against the RPA on its own structures, on Cu, Ru, Mo and TiN, r²SCAN+rVV10 bound molecules more strongly by 0.42 eV on average (44%, in 38 cases), and atoms and radicals by 0.45 eV (12%, in 17). rev-vdW-DF2 did so by 21% and 13%. In 70 random cases, two searches that were at least as thorough as this one differed by over 0.05 eV in five (by up to 1.2 eV, or about 50%), and in a sixth only one of them found a minimum with the molecule whole. So a lower structure is missed in a few per cent or more. In 25 cases, 1.3 to 2 times the area moved the energy by 0.02 eV on average (1%), and 0.19 at most. On ten metallic faces two more held layers moved CO's and O's energies by 0.06 eV on average (2%), and by 0.13 at most.", "adsorption_energy_eV": {"r²SCAN+rVV10": -5.84, "rev-vdW-DF2": -5.37, "vdW-DF2": -3.69}, "agreement": "The 3 functionals agree on the sign. They span 2.15 eV, or 37% of r²SCAN+rVV10's value.", "lower_product_from_another_start": {"about": "So in r²SCAN+rVV10 the whole adsorbate is at best metastable. The barrier to this wasn't calculated and may be high, and other products may lie lower.", "binding": "It is split into Cl3W (bonded to the surface's W) and 2 × Cl (bonded to the surface's W). Within the adsorbate 2 W–Cl bonds opened.", "energy_from_the_same_zero_eV": {"r²SCAN+rVV10": -7.17, "rev-vdW-DF2": -6.64, "vdW-DF2": -4.95}}, "log10_of_the_desorption_rate_per_s": {"about": "Only an estimate, which takes the binding energy for the barrier. Its prefactor of 1e16 per second is assumed, and could be off by two or three powers of ten. Each 0.1 eV of error in the energy is about another, and r²SCAN+rVV10 mostly binds too strongly, so the true rate is probably higher, and may lie outside the range. A reaction may come first.", "150 °C": {"r²SCAN+rVV10": -54, "range_over_the_functionals": [-54, -28]}, "300 °C": {"r²SCAN+rVV10": -35, "range_over_the_functionals": [-35, -16]}}, "in_r²SCAN+rVV10": {"geometry": {"about": "A bond here is a distance within 0.4 Å of the sum of two covalent radii, or 0.3 Å with H.", "binding": "Its W is bonded to 2 W of the surface; 2 of its Cl are each bonded to 1 W of the surface; 2 of its Cl are each bonded to 3 W of the surface.", "bonds_to_the_surface": {"adsorbate W (which had bonds to 5 Cl) to surface W": {"ang": [2.62, 2.62], "bond_index_ICOBI": [0.75, 0.75]}, "adsorbate Cl (which had bonds to 1 W) to surface W": {"ang": [2.43, 2.43, 2.53, 2.53, 2.73, 2.73, 2.88, 2.88], "bond_index_ICOBI": [0.47, 0.47, 0.29, 0.29, 0.22, 0.22, 0.14, 0.14]}}, "height_of_its_lowest_Cl_over_the_outermost_W_ang": 2.11, "its_most_changed_bonds_free_and_adsorbed_ang": {"W–Cl": [[2.225, 2.546], [2.234, 2.546], [2.237, 2.392], [2.309, 2.458]]}, "largest_move_in_the_slab_but_for_H_ang": {"W": 0.13}, "shortest_distance_to_its_periodic_images_ang": 6.39}, "parts_of_the_energy_eV": {"straining_the_slab": 0.38, "straining_the_adsorbate": 2.95, "between_its_periodic_images_without_the_slab": 0.0, "joining_the_two_in_those_shapes": -9.17}, "rVV10's_term_within_the_whole_eV": -0.94, "bader_charges_e": {"net_on_the_adsorbate's_atoms": -1.67, "at_its_closest_bonds_before_and_after": {"adsorbate W (which had bonds to 5 Cl)": [2.25, 1.27], "adsorbate Cl (which had bonds to 1 W)": [-0.49, -0.57], "surface W": [-0.06, 0.15]}}, "dipole_of_the_free_adsorbate_debye": 0.58, "work_function_clean_and_covered_eV": [4.99, 5.51], "d_band_centre_of_the_clean_site_from_the_fermi_level_eV": {"W": 0.0}, "moments_muB": {"free_adsorbate": 1.0, "clean_slab": 0.0, "slab_with_the_adsorbate": 0.75, "of_which_on_the_adsorbate_by_hirshfeld": 0.75}, "vibrations": {"about": "Harmonic and unscaled. The slab is fixed but for atoms bonded to the adsorbate (unless 6.5 or more times as heavy as their partner), so some modes are partly the slab's. The zero-point change is with all of it fixed. The adsorbed list has only modes with over 12% of their kinetic energy on the adsorbate. Modes against the surface are rough, and those under 100 cm⁻¹ aren't listed.", "free_per_cm": [420, 410, 390, 362, 335, 188, 169, 166, 143, 108], "adsorbed_per_cm": [319, 294, 293, 262, 261, 244, 243, 192, 173, 167, 160, 153, 147, 141, 140, 136, 132, 131, 129, 125, 121, 117, 116, 116], "change_of_zero_point_energy_on_adsorption_eV": 0.01}, "structure": {"about": "In Å, from the slab's nearest atom, with z along the outward normal.", "cell_ang": [[10.951, 0.0, 0.0], [-3.65, 10.325, 0.0], [0.0, 0.0, 28.0]], "adsorbate": ["W -0.48 -2.58 2.06", "Cl -1.05 -4.94 2.42", "Cl -2.87 -1.72 1.99", "Cl 0.09 -0.21 2.42", "Cl -0.48 -2.58 4.45", "Cl 1.92 -3.44 2.00"], "nearest_atoms_of_the_slab": ["W 0.00 0.00 0.00", "W -0.96 -5.16 0.00", "W -1.88 -2.60 -0.15", "W 0.92 -2.56 -0.15", "W -2.82 0.02 -0.11", "W 1.86 -5.18 -0.11", "W -4.63 -2.58 -0.12", "W 3.67 -2.57 -0.12", "W -3.69 -5.18 -0.17", "W 2.73 0.02 -0.17", "W -5.52 0.01 -0.13", "W 4.57 -5.17 -0.13"]}}, "as_the_other_functionals_relaxed_it": {"rev-vdW-DF2": {"lattice_longer_by_percent": 0.3, "bond_from_its_W_to_W_ang": 2.61}, "vdW-DF2": {"lattice_longer_by_percent": 2.7, "binding": "Its W is bonded to 2 W of the surface; 2 of its Cl are each bonded to 1 W of the surface; 2 of its Cl are each bonded to 2 W of the surface.", "bond_from_its_W_to_W_ang": 2.68}}, "orbital_levels_from_the_vacuum_eV": {"about": "An empty level within 1.2 eV of the vacuum is left out.", "r²SCAN+rVV10": {"free_adsorbate": {"highest_filled": -5.87, "lowest_empty": -5.34}}}, "runs_below": "They are those on the slab with its adsorbate, and any that ran out of memory. The references' had like inputs, and are left out with their warnings. The first steps were stopped after six on purpose, which the DFT code can call a failure.", "run_times": ["relaxations with a learned potential, and not DFT (70 atoms): 26 s on one shared H100.", "search for poses with the learned potential PET-MAD-S 1.6.0 and D3 (70 atoms): 945 s on 16 vCPUs (AMD EPYC).", "r²SCAN+rVV10 first steps from several poses in the DFT code, 5 runs (70 atoms): 1,052 to 2,636 s each on 16 vCPUs (AMD EPYC, Intel Xeon).", "r²SCAN+rVV10 relaxation, 8 runs (70 atoms): 185 to 2,419 s each on 16 vCPUs (AMD EPYC, Intel Xeon).", "r²SCAN+rVV10 forces at displaced structures, for vibrations, in the DFT code (70 atoms): 12,072 s on 16 vCPUs (AMD EPYC).", "run in the DFT code that needed more memory: 501 s on 16 vCPUs (AMD EPYC).", "r²SCAN+rVV10 single point (70 atoms): 675 s on 32 vCPUs (Intel Xeon).", "r²SCAN+rVV10 single point (70 atoms): 329 s on 8 vCPUs (AMD EPYC).", "run in the DFT code that needed more memory: 329 s on 8 vCPUs (AMD EPYC).", "rev-vdW-DF2 relaxation (70 atoms): 288 s on 16 vCPUs (AMD EPYC).", "rev-vdW-DF2 single point, 2 runs (70 atoms): 158 to 178 s each on 8 vCPUs (Intel Xeon).", "vdW-DF2 relaxation (70 atoms): 1,628 s on 16 vCPUs (AMD EPYC).", "vdW-DF2 single point, 2 runs (70 atoms): 83 to 586 s each on 16 vCPUs (AMD EPYC).", "rev-vdW-DF2 relaxation (70 atoms): 792 s on 8 vCPUs (Intel Xeon).", "vdW-DF2 relaxation (70 atoms): 473 s on 8 vCPUs (Intel Xeon)."]}